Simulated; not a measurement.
{"formula": "Ag2HgGeSe3S", "space_group": "Cm", "property": "band gap under pressure", "method": {"name": "r²SCAN+rVV10, from cells of slightly less and more volume with the shape and atoms relaxed, at 0 K", "program": "dft", "known_error": "In our tests of r²SCAN on nine mostly stiff crystals without moments, the gap's dE/d ln V was on average 1.0 eV from the measured one and its dE/dP 7 meV per GPa, though a soft crystal's error per GPa can be many times that."}, "notes": ["The remaining notes are on the crystal's structure and ground state.", "The ground state's two gaps alone don't show whether spin–orbit coupling has inverted the bands.", "r²SCAN+rVV10 puts Cu's and Ag's filled d levels too high, so such a compound's gap is typically 0.6 to 1.1 eV too narrow, and can close."], "caution": "Some of these results are doubtful; see the notes after them.", "values": {"gap_slope_with_pressure_meV_per_GPa": null, "gap_slope_with_log_volume_eV": null, "least_direct_gap_slope_with_log_volume_eV": null, "hydrostatic_bulk_modulus_GPa": 43.3}, "structure": {"cell": {"a": 8.22, "b": 8.215, "c": 7.163, "beta": 124.36}, "sites": [["Ag", "4b", 0, 0.2247, 0], ["Hg", "2a", 0.5639, 0, 0.4905], ["Ge", "2a", 1.0341, 0, 0.4805], ["Se", "2a", 0.6824, 0, 0.2178], ["Se", "4b", 0.1245, 0.2282, 0.7252], ["S", "2a", 0.1595, 0, 0.276]], "relaxed_in": "r²SCAN+rVV10", "starting_structure": "a calculated one from the Open Quantum Materials Database"}, "ground_state": {"method": "r²SCAN+rVV10", "program": "dft", "energy_above_hull_meV_per_atom": 23, "band_gap_eV": 0.3, "band_gap_with_spin_orbit_eV": 0.28, "magnetic_order": "none"}, "notes_on_the_results": {"notes": ["With 1% less and more volume (steps of 0.01 in ln V), and the shape and atoms relaxed, the pressure changes by +0.44 and −0.42 GPa, which is a bulk modulus of 43.3 GPa. Each 1% of volume changes a by 0.14%, b by 0.41% and c by 0.42%, and the angles too.", "The r²SCAN+rVV10 gap changes by +38 meV when squeezed and by −43 meV when stretched. Those make no single slope. The squeezed side alone gives a dE/d ln V of −3.83 eV and the stretched side −4.34, and neither counts as a result.", "The least direct gap changes by +38 meV when squeezed and by −43 meV when stretched. Those make no single slope. The squeezed side alone gives a dE/d ln V of −3.83 eV and the stretched side −4.34, and neither counts as a result.", "Its elastic constants didn't settle whether the structure is mechanically stable, and these results are for it with its symmetry kept.", "Spin–orbit coupling may invert the bands, and these values, which leave it out, could then be far off.", "The remaining notes are on the crystal's structure and ground state.", "The crystal's relaxation moved far from the starting structure."]}, "run_times": {"this_property": ["r²SCAN+rVV10 relaxation in a fixed cell, 9 runs (8 atoms, 200 k-points): from 17 s (2 steps) to 88 s (6 steps) on 16 vCPUs, summing to 7.4 min.", "r²SCAN+rVV10 single point with band energies, 3 runs (8 atoms, 128 k-points, bands at 172 k-points): 12 to 24 s each on 16 vCPUs (AMD EPYC), summing to 54 s.", "Together these used 2.2 vCPU-hours."]}}